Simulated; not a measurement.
{"material": "amorphous As₅₀Se₃₄Te₁₆", "family": "infrared chalcogenide glasses", "design": {"base": "As", "second": "Te", "second_percent": 16, "third": "Se", "third_percent": 34, "fourth": null, "fourth_percent": 0}, "nominal_atomic_percent": {"As": 50.0, "Se": 34.0, "Te": 16.0}, "method": "One cell of this glass, which learned potentials quenched from the melt and DFT then relaxed. One cell's values scatter about the glass's. The melts were cooled under a load, which was chosen to bring six trial glasses near their measured densities. So fast a quench leaves more disorder than a real glass has, and the composition may really crystallise or unmix. VASP then calculated the cells in r²SCAN+rVV10 at one k-point, without spin. A cell counts as relaxed if no force is over 0.15 eV/Å. A learned potential proposes how the ions follow a strain or a field, and directions in which it slides are pinned. That can leave one cell's modulus a fifth too high. The moduli are Voigt's averages, an upper bound. Neighbours are counted within 0.4 Å of the sum of their covalent radii but not across four-membered rings, and their means are over the atoms. The mean bond length averages each kind of bond's median. The formation energy is from the elements' crystals and molecules, whose runs had their own cutoff and k-meshes, with no correction. The electrons' responses are plain r²SCAN's. The spectrum is of independent electrons on a finer mesh, with the empty bands raised by HSE06's shift. Tauc's line is fitted where α is 100,000 to 400,000 per cm. The index is at 1550 nm, from that spectrum alone. The index leaves out the defects' absorption, below the Tauc gap or under 0.25 eV in r²SCAN. A nearly gapless cell's index can be a fifth from the others'.", "check_against_measurements": {"summary": "Against measurements on chalcogenide films and glasses, this method's mean error, and its root-mean-square error in a change, were: density 3% low and 4% (32 cases, and 1 with no value); Young's modulus 14% low and 20% (32 cases); index 7% high and 11% (18 cases); dielectric constant κ 4% high and 24% (8 cases, and 2 with no value); Tauc gap 22% low and 29% (27 cases). Over amorphous materials of all sorts, they were 1% high and 2% for 50 bond lengths, and 1% high and 13% for 53 coordination numbers. Between like materials the Tauc gap did no better than predicting no change. There were too few cases to judge dielectric constant κ. No formation energy or thermal conductivity was compared.", "properties": {"density": {"bar": "met", "least_change_taken_as_resolved": "10%"}, "Young's modulus": {"bar": "missed, with an error in a change of 20%, against a bar of 13% and 44% for predicting no change", "least_change_taken_as_resolved": "22%"}, "refractive index": {"bar": "missed, with an error in a change of 11%, against a bar of 3.5% and 22% for predicting no change", "least_change_taken_as_resolved": "13%"}, "mean bond length": {"bar": "missed, with an error in a change of 2.7% among films, against a bar of 2% and 22% for predicting no change", "least_change_taken_as_resolved": "4%"}, "mean coordination number": {"bar": "missed, with an error in a change of 13% (15% among films), against a bar of 10% and 69% for predicting no change", "least_change_taken_as_resolved": "17%"}}, "failed": {"Tauc gap, between like materials": "an error in a change of 29%, against a bar of 9% and 24% for predicting no change"}}, "atoms_in_the_cell": {"As": 50, "Se": 34, "Te": 16}, "density_g_per_cm3": 4.706, "youngs_modulus_gpa": 15.376, "mean_coordination": 2.5, "mean_bond_length_angstrom": 2.497, "formation_energy_ev_per_atom": 0.029, "static_dielectric_constant": 12.767, "refractive_index": 3.202, "tauc_gap_ev": 1.237, "bulk_modulus_gpa": 15.657, "shear_modulus_gpa": 5.753, "electronic_dielectric_constant": 9.493, "hse06_gap_between_levels_at_gamma_ev": 1.362, "failures": [], "structure_from_the_learned_potential": {"cubic_cell_side_angstrom": 14.287, "positions_angstrom": {"As": [[12.51, 6.723, 11.417], [7.383, 0.624, 10.106], [1.754, 2.553, 6.153], [7.989, 0.385, 7.737], [9.176, 12.49, 4.295], [5.396, 6.612, 10.877], [6.69, 9.721, 5.123], [8.302, 7.506, 13.605], [7.853, 9.187, 7.261], [9.28, 12.542, 7.742], [13.502, 12.532, 10.706], [0.845, 14.134, 11.612], [2.652, 13.004, 12.932], [8.993, 9.987, 4.084], [10.289, 0.327, 12.351], [11.891, 13.184, 13.626], [7.328, 4.268, 1.536], [7.831, 4.003, 10.075], [11.139, 5.46, 8.531], [6.454, 10.607, 13.376], [3.652, 6.507, 9.008], [4.203, 2.557, 1.547], [11.388, 7.813, 9.493], [11.185, 14.209, 1.552], [3.731, 13.168, 3.438], [4.318, 9.797, 12.413], [1.19, 6.647, 1.679], [8.418, 4.749, 3.724], [11.209, 5.806, 1.415], [7.596, 12.538, 10.883], [2.033, 4.429, 0.894], [0.746, 4.193, 4.544], [13.012, 11.793, 3.443], [0.436, 0.029, 8.295], [2.748, 8.671, 9.968], [13.502, 8.479, 8.309], [2.896, 8.133, 4.619], [6.478, 1.794, 13.165], [2.404, 5.341, 12.905], [5.101, 1.048, 5.974], [0.357, 0.487, 5.828], [0.582, 11.852, 8.735], [13.722, 0.55, 13.52], [10.326, 3.895, 10.398], [4.356, 3.316, 9.973], [12.76, 4.186, 5.532], [8.203, 3.611, 7.114], [13.298, 8.683, 2.318], [4.947, 7.908, 7.482], [4.657, 6.605, 5.39]], "Se": [[10.537, 5.523, 12.154], [11.676, 10.48, 1.932], [2.703, 12.149, 5.306], [4.5, 11.069, 2.496], [9.684, 9.347, 12.739], [5.916, 13.744, 4.329], [7.126, 11.517, 7.636], [12.506, 14.278, 9.314], [6.555, 8.72, 0.544], [5.034, 4.803, 1.989], [7.881, 2.7, 4.838], [11.436, 12.646, 5.065], [9.793, 12.114, 10.04], [12.893, 10.815, 7.793], [3.148, 7.845, 2.224], [7.465, 6.343, 9.652], [1.085, 7.291, 13.62], [12.059, 6.909, 3.371], [13.251, 4.418, 7.912], [9.209, 7.182, 1.535], [5.949, 8.981, 10.806], [0.393, 8.757, 10.393], [10.496, 3.897, 2.815], [14.043, 3.867, 0.538], [9.834, 1.929, 7.856], [8.455, 13.183, 13.034], [9.666, 5.566, 6.637], [4.125, 2.288, 13.43], [6.566, 7.501, 4.207], [1.998, 3.399, 9.563], [3.672, 11.736, 11.12], [9.236, 12.788, 1.888], [3.362, 1.868, 4.511], [10.017, 9.413, 6.185]], "Te": [[6.852, 1.619, 1.591], [4.889, 3.948, 7.56], [12.319, 1.569, 5.367], [5.628, 12.493, 0.703], [0.824, 3.499, 11.87], [13.907, 9.621, 4.701], [3.034, 9.738, 7.61], [0.697, 13.753, 1.276], [13.598, 2.233, 2.567], [4.736, 0.625, 10.041], [1.222, 6.531, 5.915], [10.163, 1.96, 0.157], [12.075, 8.651, 13.209], [3.714, 13.563, 7.421], [7.503, 4.175, 12.72], [1.256, 11.267, 14.272]]}}, "structure_relaxed_by_dft": {"cubic_cell_side_angstrom": 14.406, "positions_angstrom": {"As": [[12.493, 6.671, 11.467], [7.354, 0.654, 10.289], [1.378, 2.079, 6.171], [7.66, 0.734, 7.847], [9.282, 12.608, 4.215], [5.274, 6.652, 10.828], [6.698, 9.8, 5.348], [8.411, 7.636, 13.577], [7.931, 9.523, 7.511], [9.138, 13.08, 7.588], [13.729, 12.469, 10.891], [0.901, 14.183, 11.736], [2.814, 13.118, 13.011], [8.929, 10.1, 4.218], [10.525, 0.086, 12.296], [12.078, 13.147, 13.737], [7.995, 4.622, 1.484], [7.641, 3.805, 10.71], [11.024, 5.5, 8.673], [6.56, 10.701, 13.409], [3.577, 6.544, 8.937], [5.142, 2.719, 2.32], [11.431, 7.809, 9.511], [11.496, 13.945, 1.621], [3.878, 12.922, 3.356], [4.445, 9.848, 12.458], [1.361, 6.758, 1.662], [8.815, 5.128, 3.746], [11.431, 5.87, 1.311], [7.643, 12.625, 10.821], [2.241, 4.446, 1.118], [0.252, 3.791, 4.788], [12.813, 12.138, 2.729], [0.475, 14.146, 8.375], [2.753, 8.669, 10.042], [13.595, 8.366, 8.351], [3.232, 8.633, 4.29], [6.634, 1.841, 13.671], [2.584, 5.281, 13.215], [4.869, 1.197, 5.738], [14.366, 0.045, 5.914], [0.661, 11.71, 8.914], [13.899, 0.462, 13.68], [10.144, 3.627, 11.227], [4.41, 3.359, 10.021], [12.448, 3.809, 5.876], [7.945, 4.35, 7.11], [13.397, 8.738, 2.36], [4.959, 7.89, 7.41], [4.581, 6.768, 5.211]], "Se": [[10.428, 5.71, 12.353], [11.576, 10.264, 1.844], [2.838, 12.226, 5.412], [5.237, 10.989, 2.665], [9.85, 9.424, 12.678], [5.859, 14.028, 4.134], [7.059, 11.868, 7.568], [12.697, 14.171, 9.462], [6.711, 8.842, 0.484], [5.532, 5.033, 1.741], [7.622, 3.388, 4.85], [11.624, 12.366, 4.811], [9.809, 12.42, 9.786], [13.094, 10.755, 7.922], [3.284, 8.159, 1.911], [7.44, 6.086, 9.865], [1.106, 7.208, 13.693], [12.176, 6.915, 3.337], [13.252, 4.746, 7.944], [9.47, 7.361, 1.354], [6.009, 8.968, 10.812], [0.369, 8.62, 10.43], [10.639, 3.915, 2.607], [14.267, 3.919, 0.874], [9.32, 2.51, 7.995], [8.613, 13.186, 12.986], [9.845, 5.96, 6.651], [4.401, 1.72, 0.248], [6.668, 7.587, 4.301], [1.998, 3.382, 9.815], [3.824, 11.827, 11.193], [9.403, 12.774, 1.807], [2.901, 1.659, 4.37], [10.018, 9.792, 6.37]], "Te": [[7.669, 1.948, 1.773], [4.782, 3.824, 7.53], [12.036, 1.218, 6.131], [5.856, 12.533, 0.719], [1.198, 3.285, 12.236], [13.881, 9.571, 4.831], [3.191, 9.862, 7.773], [0.991, 13.9, 1.244], [13.877, 2.279, 2.781], [4.717, 0.717, 10.299], [1.134, 7.394, 5.176], [10.13, 2.341, 13.571], [12.186, 8.616, 13.237], [3.823, 13.722, 7.332], [6.485, 4.372, 13.013], [1.563, 11.415, 0.156]]}}, "run_times": ["melt and quench on a learned NEP in LAMMPS, and an anneal on PET-MAD-S 1.6, 6 runs (100 atoms): 1,156 to 1,671 s each on 4 vCPUs (AMD EPYC).", "r²SCAN+rVV10 relaxation in VASP, 6 runs (100 atoms): 584 to 1,285 s each on 16 vCPUs (AMD EPYC, Intel Xeon).", "r²SCAN response to a field in VASP, 4 runs (100 atoms): 1,845 to 3,624 s each on 16 vCPUs (AMD EPYC, Intel Xeon).", "r²SCAN+rVV10 force constants in VASP, 3 runs (100 atoms): 563 to 852 s each on 16 vCPUs (AMD EPYC, Intel Xeon).", "r²SCAN+rVV10 elastic constants in VASP, 6 runs (100 atoms): 692 to 1,816 s each on 16 vCPUs (AMD EPYC, Intel Xeon).", "HSE06 levels in VASP, 4 runs (100 atoms): 200 to 360 s each on 16 vCPUs (AMD EPYC).", "r²SCAN optical spectrum in VASP, 4 runs (100 atoms): 407 to 754 s each on 16 vCPUs (AMD EPYC, Intel Xeon)."]}